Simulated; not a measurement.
{"formula": "Sc2Pt9Ag", "space_group": "P4/mmm", "property": "optical response and colour of a metal", "method": {"name": "r²SCAN", "program": "dft", "known_error": "In our tests on 21 metals, its reflectance near 633 nm missed the measured one by 4 percentage points in the median, but by 19 to 28 in copper, TiN and AuAl₂, and in an earlier test by 38 in VN."}, "notes": ["The spectrum is that of independent particles, without local fields or spin–orbit coupling. The free electrons' damping isn't calculated, but taken as 0.1 eV. The transitions between bands are smeared by 0.1 eV, and their lifetimes, which would smooth peaks and dips, are left out.", "A reflectance is a flat surface's at normal incidence, and the colour is that of its mirror reflection in daylight. They and ε are means over polarisations. The film is free-standing and has that mean ε, and the sunlight is AM1.5G. The sphere is far smaller than the wavelength, and a value for a range is a mean over photon energy. The dip is the lowest clear local minimum from 390 to 750 nm, and its place is only rough.", "The lowest plasmon is taken as the first energy at which ε₁ rises through zero with an ε₂ under 2, or under 5 if that zero is sharp."], "structure": {"cell": {"a": 3.97, "c": 11.97}, "sites": [["Sc", "2g", 0, 0, 0.3315], ["Pt", "1c", 0.5, 0.5, 0], ["Pt", "2e", 0, 0.5, 0.5], ["Pt", "2h", 0.5, 0.5, 0.335], ["Pt", "4i", 0, 0.5, 0.1692], ["Ag", "1a", 0, 0, 0]], "relaxed_in": "r²SCAN", "starting_structure": "a calculated one from the Alexandria database"}, "values": {"unscreened_plasma_energy_of_free_electrons_eV": 4.93, "least_unscreened_plasma_energy_over_polarisations_eV": 3.99, "polarisation_of_plasmon_and_onset": "across c", "lowest_plasmon_eV": null, "interband_onset_eV": null, "reflectance_percent": {"450 nm": 66, "550 nm": 65, "633 nm": 54, "650 nm": 52}, "permittivity_at_633_nm": {"ε1": 11, "ε2": 26}, "dip_in_reflectance": {"wavelength_nm": 660, "reflectance_percent": 52}, "interband_ε2": {"0.5 eV": 70, "0.75 eV": 62, "1 eV": 41, "1.25 eV": 24, "1.5 eV": 23, "2 eV": 29, "3 eV": 14, "5 eV": 8.3}, "colour_CIELAB": {"L*": 84, "a*": -7, "b*": -2, "C*": 7}, "sunlight_absorbed_by_an_opaque_piece_percent": 35, "daylight_through_a_10_nm_film_percent": 11, "width_of_hyperbolic_range_eV": 0.0, "absorption_of_a_small_sphere_in_water_um2_per_um3": {"400 to 700 nm": 11, "700 to 1350 nm": 5.1}, "mean_interband_ε2_from_800_to_2500_nm": 43}, "ground_state": {"method": "r²SCAN", "program": "dft", "energy_above_hull_meV_per_atom": 22, "magnetic_order": "none"}, "notes_on_the_results": {"notes": ["The free electrons' plasma energy is 4.93 eV (5.3 across c and 4.0 along c). The plasmon is given for light polarised across c, where the crystal conducts best. That polarisation's ε₁ first rises through zero at 1.73 eV, but with an ε₂ of 22 that is too damped to count as a plasmon. That polarisation has no plasmon up to 24 eV.", "Up to 8 eV, the mean ε₂ of the transitions between bands has a local peak of 39 at 2.2 eV. For light polarised across c, the ε₂ of the transitions between bands is already over 1 at 0.3 eV, the lowest energy that is looked at, so no onset is given.", "At 633 nm, depending on the polarisation, it reflects 53% across c and 56% along c, a contrast of 3 points.", "Between 0.5 and 5 eV, a small sphere of it in water absorbs with its most prominent peak at 1.76 eV, where its cross-section for each volume is 7.8 μm² per μm³ and ε is 0.68 + 21i for the polarisation that absorbs most. By 5 eV that cross-section has risen further, to 62. The sphere's plasmon needs ε₁ near −3.5 and a small ε₂.", "From 1.45 eV to 1.72 eV, ε₁ is negative for one polarisation and positive for another. But to count as hyperbolic it has to be larger in size than ε₂ in both, and no such range is 0.05 eV wide. Within that stretch it comes nearest at 1.57 eV, where ε is −3.1 + 23i across c and 3.1 + 24i along c."]}, "run_times": {"this_property": ["r²SCAN single point with independent-particle optics (12 atoms, 324 k-points, 162-point k-mesh for the optics, 217 bands, k·p interpolation between the k-points): 2.1 min on 4 vCPUs (AMD EPYC)."]}}